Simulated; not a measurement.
{"formula": "BaSe", "space_group": "Fm-3m", "property": "the elastic constants, and the bulk, shear and Young's moduli, in a hybrid", "method": {"name": "small strains in a hybrid, starting from the crystal as relaxed in r²SCAN0", "program": "dft", "run_in": "r²SCAN0", "as_run": ["The DFT code strained the relaxed crystal in r²SCAN0. Its stresses are corrected for a coarse k-mesh by runs of r²SCAN."], "in_general": "The crystal is strained slightly along each independent direction, in the hybrid that relaxed it and its own magnetic order. Each cell's atoms are relaxed on a coarse k-mesh, and r²SCAN's change of stress on a fine one corrects for that, except in a magnetic or correlated insulator, or where a strain nearly closes r²SCAN's gap. The moduli are Hill's means at 0 K. The DFT code relaxes the crystal and each strained cell's atoms, and gives the stresses. Our own scripts combine them and fit the constants."}, "notes": ["The DFT code strained the relaxed crystal in r²SCAN0. Its stresses are corrected for a coarse k-mesh by runs of r²SCAN."], "values": {"bulk_modulus_in_GPa": 40, "shear_modulus_in_GPa": 24, "Young's_modulus_in_GPa": 59}, "structure": {"cell": {"a": 6.637}, "sites": [["Ba", "4a", 0, 0, 0], ["Se", "4b", 0.5, 0.5, 0.5]], "relaxed_in": "r²SCAN0", "starting_structure": "a measured one from the Crystallography Open Database"}, "notes_on_the_results": {"notes": ["Elastic constants in GPa (atoms relaxed under strains of about 1%): C₁₁ = 90.3, C₁₂ = 14.4, C₄₄ = 17.1.", "A polycrystal, by Hill's mean: bulk modulus 39.7 GPa, shear modulus 23.7 GPa, Young's modulus 59.2 GPa, Poisson's ratio 0.25.", "Held at the hybrid's lattice and not its own, and with its atoms relaxed, r²SCAN gives a bulk modulus of 39.5 GPa and a shear modulus of 23.1 GPa."]}, "run_times": {"this_calculation": ["r²SCAN relaxation in a fixed cell for the elastic constants, 3 runs (2 atoms, 6×6×6 k-mesh, 1 step): 4 to 7 s each on 4 vCPUs (AMD EPYC), summing to 16 s.", "r²SCAN0 relaxation in a fixed cell for the elastic constants, 2 runs (2 atoms, 4×4×4 k-mesh, 1 step): 9 to 19 s each on 16 vCPUs (AMD EPYC).", "r²SCAN single point for the elastic constants, 4 runs (2 atoms): from 2 s (4×4×4 k-mesh) to 3 s (6×6×6 k-mesh) on 4 vCPUs (AMD EPYC), summing to 10 s.", "Together these used 9.2 vCPU-minutes."]}}